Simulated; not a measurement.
{"formula": "K2Cd2(SO4)3", "space_group": "P2_12_12_1", "property": "effective masses", "method": {"name": "r²SCAN without spin–orbit coupling or phonons, as the bare bands' conductivity masses, averaged over each edge's carriers at 300 K", "program": "The DFT code and BoltzTraP2 26.3.1", "known_error": "We have no test on bands as narrow as its holes', whose masses depend strongly on the functional, and whose real carriers often hop as small polarons, while in our tests the electrons' masses of 12 semiconductors were 8% off HSE06's."}, "notes": ["A carrier's mass is the harmonic mean over directions.", "The distance to the next band is the least at one k-point, among the states within 0.1 eV of the edge.", "A density-of-states mass gives the effective density of states at 300 K, and can lie under the conductivity mass where a band isn't parabolic.", "Values are capped at 50 mₑ. A heavier mass is only rough, and the interpolation's noise can make it far too light.", "The remaining notes are on the crystal's structure and ground state.", "The gap in r²SCAN is typically 20 to 30% too narrow, by our tests."], "values": {"electron_mass_mₑ": 0.57, "electron_masses_by_direction_mₑ": {"along c": 0.54, "along b": 0.56, "along a": 0.61}, "electron_density_of_states_mass_mₑ": 0.56, "effective_density_of_conduction_states_at_300_K_per_cm3": 1.1e+19, "conduction_bottom_at": "Γ", "distance_to_the_next_conduction_band_eV": 0.87, "hole_mass_mₑ": 13, "hole_masses_by_direction_mₑ": {"along b": 5.2, "along c": "over 50", "along a": "over 50"}, "hole_density_of_states_mass_mₑ": 11, "effective_density_of_valence_states_at_300_K_per_cm3": 8.8e+20, "valence_top_at": "Γ", "distance_to_the_next_valence_band_eV": 0.0}, "structure": {"cell": {"a": 10.165, "b": 10.211, "c": 10.307}, "sites": [["K", "4a", 0.0623, 0.0328, 0.0608], ["K", "4a", 0.1939, 0.33, 0.6853], ["Cd", "4a", 0.0723, 0.8959, 0.4096], ["Cd", "4a", 0.1686, 0.6967, 0.841], ["S", "4a", 0.0269, 0.2112, 0.3713], ["S", "4a", 0.132, 1.0006, 0.7147], ["S", "4a", 0.2504, 0.3871, 0.0055], ["O", "4a", 0.0136, 0.5793, 0.1758], ["O", "4a", 0.0308, 0.0981, 0.6826], ["O", "4a", 0.0385, 0.3024, 0.261], ["O", "4a", 0.074, 0.7615, 0.0382], ["O", "4a", 0.0761, 0.9009, 0.8043], ["O", "4a", 0.1177, 0.3301, 0.9882], ["O", "4a", 0.1571, 0.2015, 0.4357], ["O", "4a", 0.1553, 0.6902, 0.4269], ["O", "4a", 0.1798, 0.9336, 0.5957], ["O", "4a", 0.2078, 0.6092, 0.6428], ["O", "4a", 0.2447, 0.0683, 0.7758], ["O", "4a", 0.2449, 0.4764, 0.4565]], "relaxed_in": "r²SCAN", "starting_structure": "a measured one from the Crystallography Open Database"}, "ground_state": {"method": "r²SCAN", "program": "dft", "energy_above_hull_meV_per_atom": 0, "magnetic_order": "none"}, "notes_on_the_results": {"notes": ["Holes, whose edge lies at Γ: 5.21 mₑ along b, 55 along c and 66 along a, with a harmonic mean of 13.3. Their density-of-states mass, with all bands and valleys, is 10.7 mₑ. At the edge's own wavevector, the next band lies 0.03 eV lower. Among the states within 0.1 eV of the edge, that vertical distance falls to zero."]}, "run_times": {"this_property": ["r²SCAN single point with band energies, 5 runs (76 atoms, 3×3×3 k-mesh): from 36 s (bands at 16 k-points) to 10 min (bands at 320 k-points) on 16 vCPUs, summing to 30 min.", "BoltzTraP2, band interpolation and Boltzmann transport (76 atoms, 29 bands, 194 irreducible k-points): 5 s on 4 vCPUs (AMD EPYC).", "Together these used 7.9 vCPU-hours."]}}